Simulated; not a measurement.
{"property": "capture of carriers at a defect's level", "host": "bixbyite In₂O₃", "formula": "In2O3", "space_group": "Ia-3", "defect": "Al on a site of In next to Si on a site of In", "symbol": "Al_In–Si_In", "level": "(+2/+1)", "lies_on": "site 2 of In's 2 kinds (6 O at a mean 2.19 Å in the crystal) and site 2 of In's 2 kinds (6 O at a mean 2.19 Å in the crystal)", "method": "Every value is calculated by DFT, and not measured, in our plane-wave PAW DFT code. Each is under its method's name: the screened hybrid HSE06; DD-r²SCAN, which is r²SCAN with a share of 1/ε∞ = 0.232 of unscreened exact exchange; the middle-range hybrid HISS; or plain r²SCAN, whose gap is too narrow. The cell has 160 sites, on r²SCAN's lattice, with one mean-value k-point and smooth cutoffs centred on 510 eV (HSE06 and HISS) and 540 eV (DD-r²SCAN and r²SCAN). Each charge's start came from a search of many sites, shapes and spins in r²SCAN and HSE06, on an earlier build. HSE06 relaxed those starts. To find two states that a downhill path joins, one charge's structure is then given the other charge and relaxed. Each method relaxed both states at those spins, and followed each along the line through the minima, with closed shells kept unpolarised. Lower electronic states were searched for at both minima's structures, and not at the other points. The points take a looser SCF tolerance than the default, which moved a test's energy by under 0.2 meV. Where the carrier leaves its orbital on the defect, the difference of the two curves is extended as a straight line. Levels have Kumagai and Oba's correction (Phys. Rev. B 89, 195205), and count from that method's own band edges. The ions beyond the cell are added, as a second vibration that a point charge displaces, to the relaxation energies, Huang–Rhys factors, light, barriers and cross-sections. Cross-sections follow Alkauskas, Yan and Van de Walle (Phys. Rev. B 90, 075202), on each method's anharmonic curves. All take HSE06's electron–phonon coupling with the bands within 26 meV of the edge, uncorrected for the cell's charge, and a point charge's Sommerfeld factor at HSE06's harmonic mean mass. That analysis is by our own code. There is no spin–orbit coupling, dispersion term, vibrational entropy or narrowing of the gap by vibrations.", "lab_check": {"result": "This kind missed most of the marks that were set before it was compared with measurements. Only its levels passed. The figures are HSE06's, mostly for Si, Ge and GaN, and no gate oxide or silicon nitride was checked.", "levels": "Passed in HSE06 and DD-r²SCAN, and missed in the other two. 55 of 57 were found, and missed by 0.13 eV on average (10% of the gap), and by up to 0.67. DD-r²SCAN's missed by 0.13, HISS's by 0.18 and r²SCAN's by 0.28. Differences within a host missed by 0.14 eV, which is 90% of their mean size, though those over 0.2 eV had the right sign in 93% of pairs. The only three in oxides (Ga₂O₃ and ZnO) were all about 0.4 eV too shallow (34 to 71% of their depth). HSE06's gaps of GaN and AlN are 8% too narrow, and the other hybrids' 5 to 16% too wide. Oxides' gaps may be further off.", "relaxation_energies": "Missed. 20 were too large by 0.17 eV on average (53% of the measured mean), as an offset and not a factor, and the other hybrids' were larger still. In GaN about 0.07 eV of that comes from how the measured ones are defined. Changes within a host were good to 28%, and those over 0.1 eV had the right sign in 96% of pairs. Ten phonon energies were 37% too low, largely as they leave out the ions beyond the cell.", "light": "Missed. All 16 energies were too low, by 0.45 eV on average (17%; DD-r²SCAN's missed by 12% and HISS's by 11%) and by up to 1.3 in ZnO, though changes over 0.2 eV within a host all had the right sign. Ten widths in GaN were within 11% on average, but their order was unreliable.", "cross_sections": "Missed badly. 30 of 44 got a value. The 16 that release under three times their relaxation energy were off by a median factor of 10, and by up to 10⁵. The other 14 were off by a median factor of about 6,000, and by up to 10¹⁰ or more, nearly all too low, as were all 7 at attractive centres.", "barriers": "Missed. The cross-sections' own had a value for only 11, which missed by 0.02 eV on average, or as much as their size. Of the 16 classical barriers on the curves, 8 were under 0.1 eV, and the rest were 0.12 to 2.3 eV. So a high barrier or a small cross-section here doesn't show that the real capture is slow."}, "known_error": "A random sample, of 69 levels of 25 defects, was repeated in HSE06 in a cell about twice as large, at one k-point. In gaps over 2 eV the levels moved by 0.3% of the gap on average, the relaxation energies by 1.5% of their mean and the barriers by 5% of theirs. In narrower gaps those were 1.3%, 7% and 27%, the last mostly in a few cases. Cross-sections typically moved under twofold, but at worst by over 10⁵ (in Ge). By the later, fuller set of those repeats, about one in nine distances between the minima, and one in seven Huang–Rhys factors, moved by 10% or more. Searching 26 crossings in all coordinates changed their barriers by about 20% of their mean, and lowered 5 by over 0.1 eV. In a small cell, VASP's HSE06 repeated 172 sums of the two relaxation energies to 0.3% of their mean in the wider gaps, and to 0.5% in the narrower. In one more it ended in another electronic state, and was 55% higher. A barrier that rests on an extended curve is rough. Searching 61 defects again, with three times the random moves, found a lower state at 7 of their 183 stable charges (4%).", "definitions": "Q is the mass-weighted distance along the straight line from the higher charge's minimum (x = 0) to the lower's (x = 1). A charge's relaxation energy is its energy at the other's structure above its own minimum. Its phonon energy is from the cell's curvature along Q about that minimum, and its Huang–Rhys factor counts the phonons in its relaxation. A barrier on the curves is the least classical energy at which the two states meet, with the carrier at its band's edge. Tunnelling or a crossing off the line can make a real activation energy far lower, and a repulsive centre's field adds to it. Marcus's is (released − λ)²/4λ, for the mean relaxation energy λ, where the two are within twofold. A capture is inverted if it releases more than the final charge's relaxation energy. Light's energies are vertical ones, between the level and that band's edge. They're given where they lie in the gap and both charges keep the carrier on the defect, and don't show that it glows. A width is at half height, for a Gaussian. It takes one vibration along the line for all those in the cell, and so is narrower than they would give wherever soft and stiff ones both take part. A cross-section is for direct capture by many phonons alone, into one final structure, and is the coefficient over √(3kT/m), with the density-of-states mass. It leaves out capture through excited or hydrogen-like states, other vibrations, Auger capture and light, so a real one can be far larger. The carrier is taken to be in its band, though many oxides trap holes by themselves. A host's atom between the sites, with an empty site beside it, has sometimes just swung aside by about 1 Å, with its bonds whole. A small v is a vacancy.", "notes_with_values_in_HSE06_unless_they_name_another_method": ["In this host HSE06 traps a hole with no defect, about 0.12 eV from its band's edge. So a defect binds one only by as much as its level is deeper than that.", "Some of these results are doubtful; see the notes after them."], "band_gap_eV": {"HSE06": 2.6, "DD-r²SCAN": 3.52, "HISS": 3.55, "r²SCAN": 1.67}, "level_above_valence_band_eV": {"HSE06": 0.85, "DD-r²SCAN": 1.41, "HISS": 1.36, "r²SCAN": 0.19}, "distance_between_the_minima_u½Å": {"HSE06": 2.86, "DD-r²SCAN": 2.99, "HISS": 3.14, "r²SCAN": 2.57}, "longest_move_of_an_atom_Å": {"HSE06": 0.2, "DD-r²SCAN": 0.22, "HISS": 0.24, "r²SCAN": 0.21}, "part_of_each_relaxation_energy_from_ions_beyond_the_cell_eV": 0.22, "states": [{"charge": 2, "net_spin_μB": 1, "structure_in_HSE06": "One Al lies on a 6-fold site of In, with 5 O at 1.84 to 1.93 Å. One Si lies 0.33 Å from a 6-fold site of In, with 4 O at 1.66 to 1.69 Å. Those two atoms are 3.89 Å apart.", "relaxation_is_a_rough_one_from_an_extended_curve_in": "r²SCAN", "relaxation_energy_eV": {"HSE06": 1.1, "DD-r²SCAN": 1.28, "HISS": 1.42, "r²SCAN": 0.69}, "phonon_energy_meV": {"HSE06": 31, "DD-r²SCAN": 32, "HISS": 32, "r²SCAN": 29}, "Huang_Rhys_factor": {"HSE06": 31.0, "DD-r²SCAN": 36.0, "HISS": 41.0, "r²SCAN": 19.0}}, {"charge": 1, "net_spin_μB": 0, "structure_in_HSE06": "One Al lies on a 6-fold site of In, with 5 O at 1.84 to 2.10 Å. One Si lies 0.34 Å from a 6-fold site of In, with 4 O at 1.67 to 1.69 Å. Those two atoms are 3.78 Å apart.", "relaxation_energy_eV": {"HSE06": 1.33, "DD-r²SCAN": 1.42, "HISS": 1.52, "r²SCAN": 1.12}, "phonon_energy_meV": {"HSE06": 35, "DD-r²SCAN": 35, "HISS": 35, "r²SCAN": 35}, "Huang_Rhys_factor": {"HSE06": 35.0, "DD-r²SCAN": 37.0, "HISS": 40.0, "r²SCAN": 28.0}}], "electron_capture": {"reaction": "Al_In–Si_In(+2) + e⁻ → Al_In–Si_In(+1)", "centre": "attractive", "energy_released_eV": {"HSE06": 1.76, "DD-r²SCAN": 2.11, "HISS": 2.19, "r²SCAN": 1.48}, "barrier_rests_on_an_extended_curve_in": "r²SCAN", "barrier_on_the_curves_eV": {"HSE06": 0.03, "DD-r²SCAN": 0.09, "HISS": 0.08, "r²SCAN": 0.03}, "Marcus's_barrier_eV": {"HSE06": 0.06, "DD-r²SCAN": 0.11, "HISS": 0.09, "r²SCAN": 0.09}, "emitted_light_eV": {"HSE06": 0.43, "DD-r²SCAN": 0.69, "HISS": 0.67, "r²SCAN": 0.36}, "its_width_at_0_K_eV": {"DD-r²SCAN": 0.54}, "absorbed_light_that_frees_the_carrier_eV": {"DD-r²SCAN": 3.39}, "doubts_on_the_cross_section": "In HSE06 and r²SCAN the curves cross close to the minimum at which the coupling was taken, where a coupling that is linear in the move vanishes, so the cross-section may be off tenfold or more, mostly by being too small. With the coupling at Al_In–Si_In(+1) instead, HSE06 gives 3.1e-16 cm², though that coupling may be another orbital's. An attractive centre often captures much faster through its hydrogen-like states.", "direct_multiphonon_cross_section_at_300_K_cm²": {"HSE06": 3.7e-15, "DD-r²SCAN": 1.6e-15, "HISS": 1.9e-15, "r²SCAN": 4.3e-15}, "its_range_among_the_hybrids_in_decades": 0.4, "in_HSE06": {"coupling_eV_per_u½Å": 0.054, "coupling_taken_at": "Al_In–Si_In(+2)", "Sommerfeld_factor_at_300_K": 14.0, "coefficient_at_300_K_cm³_per_s": 9.4e-08, "cross_section_cm²": {"150 K": 4.8e-15, "450 K": 3.2e-15}, "its_activation_energy_near_300_K_eV": -0.01}}, "hole_capture": {"reaction": "Al_In–Si_In(+1) + h⁺ → Al_In–Si_In(+2)", "centre": "repulsive", "energy_released_eV": {"HSE06": 0.85, "DD-r²SCAN": 1.41, "HISS": 1.36, "r²SCAN": 0.19}, "barrier_rests_on_an_extended_curve_in": "HSE06 and DD-r²SCAN", "barrier_on_the_curves_eV": {"HSE06": 0.02, "DD-r²SCAN": 0.0, "HISS": 0.0}, "Marcus's_barrier_eV": {"HSE06": 0.03, "DD-r²SCAN": 0.0, "HISS": 0.0, "r²SCAN": 0.14}, "emitted_light_eV": {"DD-r²SCAN": 0.13}, "absorbed_light_that_frees_the_carrier_eV": {"HSE06": 2.18, "DD-r²SCAN": 2.83, "HISS": 2.87, "r²SCAN": 1.31}, "doubts_on_the_cross_section": "A point charge overstates the repulsion of so heavy or weakly screened a carrier.", "direct_multiphonon_cross_section_at_300_K_cm²": {"HSE06": 9.8e-22, "DD-r²SCAN": 2.6e-21, "HISS": 2.7e-21, "r²SCAN": 1.9e-23}, "its_range_among_the_hybrids_in_decades": 0.4, "in_HSE06": {"coupling_eV_per_u½Å": 0.004, "coupling_taken_at": "Al_In–Si_In(+2)", "Sommerfeld_factor_at_300_K": 3.1e-06, "coefficient_at_300_K_cm³_per_s": 5.1e-15, "cross_section_cm²": {"150 K": 2e-23, "450 K": 6e-21}, "its_activation_energy_near_300_K_eV": 0.13}}, "agreement_between_methods": {"the_level_lies": {"in the gap's lower half": "HSE06, DD-r²SCAN, HISS and r²SCAN"}, "the_lower_barrier_on_the_curves_is": {"neither, within 0.05 eV or both too high": "HSE06", "the hole's": "DD-r²SCAN and HISS", "the electron's": "r²SCAN"}, "the_electron's_capture_is": {"inverted": "HSE06, DD-r²SCAN, HISS and r²SCAN"}, "the_hole's_capture_is": {"not inverted": "HSE06, HISS and r²SCAN", "inverted": "DD-r²SCAN"}, "range_of_λ_among_the_hybrids_as_percent_of_its_mean": 19}, "atoms_in_HSE06": {"orbital_that_takes_the_carrier": "By Löwdin's projections at x = 0.5 and one k-point, which can make like atoms differ, it has 68% on O7 (mostly p), 10% on O1 (mostly p) and 10% on O5 (mostly p), and 1% on the half of the atoms that is furthest from the defect.", "bonds_and_near_distances_that_change_most_Å_from_+2_to_+1": ["In2–O7 2.367 → 2.154", "O7–In4 2.339 → 2.134", "O9–Al1 1.929 → 2.097", "In3–O1 2.425 → 2.325", "In4–O3 2.295 → 2.394", "O5–In1 2.274 → 2.183"], "columns": "atom | place at x = 0, in Å from the defect's middle | move to x = 1, in Å | moments at x = 0 and 1, in μB | Bader charges likewise", "nearest_atoms": ["Al1 | -0.16 -1.37 1.37 | 0.17 0.08 -0.07 | 0.01 0.00 | 2.57 2.57", "Si1 | 0.16 1.37 -1.37 | -0.04 0.00 -0.01 | 0.00 0.00 | 3.27 3.27", "O1 | -0.92 0.60 -0.37 | -0.14 0.06 -0.07 | 0.09 0.00 | -1.50 -1.54", "O2 | -0.74 2.44 -2.28 | -0.03 0.02 -0.03 | 0.00 0.00 | -1.53 -1.52", "O3 | 1.29 0.49 -2.24 | -0.05 0.05 -0.08 | 0.01 0.00 | -1.53 -1.54", "O4 | 1.15 2.38 -0.44 | -0.06 0.03 -0.02 | 0.00 0.00 | -1.51 -1.52", "O5 | 1.29 -2.10 2.25 | 0.00 -0.06 0.07 | 0.10 0.00 | -1.41 -1.44", "O6 | -0.85 0.03 2.45 | 0.06 0.02 -0.04 | 0.00 0.00 | -1.43 -1.43", "O7 | 1.26 -0.45 0.49 | 0.08 0.06 -0.10 | 0.77 0.00 | -0.92 -1.45", "O8 | -0.83 -2.29 -0.17 | 0.05 0.02 -0.01 | 0.00 0.00 | -1.44 -1.43", "O9 | -1.32 -2.55 2.37 | 0.01 0.02 -0.01 | 0.00 0.00 | -1.42 -1.38", "O10 | -1.20 -0.28 -2.97 | -0.03 -0.02 -0.04 | 0.00 0.00 | -1.30 -1.30", "In1 | 0.17 -3.38 3.76 | 0.00 0.01 -0.01 | 0.00 0.00 | 1.98 1.98", "In2 | 2.69 1.39 0.87 | -0.08 -0.11 -0.01 | 0.00 0.00 | 1.98 1.98", "In3 | -2.26 -1.13 -1.39 | 0.01 0.03 0.01 | 0.00 0.00 | 1.97 1.98", "In4 | 2.59 -1.16 -1.31 | -0.06 0.00 0.09 | 0.00 0.00 | 1.98 1.97"]}, "curves_in_HSE06": {"columns": "x | Q in u½Å | the cell's energy in eV above its own minimum, of Al_In–Si_In(+2) | of Al_In–Si_In(+1). Brackets mark a point that the curve leaves out, as one charge's electrons are changing their state there or before it, and a dash one that wasn't obtained.", "points": ["-1.61 | -4.62 | 2.607 | –", "-1.19 | -3.41 | 1.405 | (4.205)", "-0.78 | -2.25 | 0.603 | (3.094)", "-0.38 | -1.10 | 0.143 | 2.019", "0.00 | 0.00 | 0.000 | 1.111", "0.25 | 0.72 | 0.060 | 0.641", "0.50 | 1.43 | 0.237 | 0.292", "0.75 | 2.15 | 0.523 | 0.075", "1.00 | 2.86 | (0.880) | 0.000", "1.34 | 3.85 | (1.188) | 0.151", "1.68 | 4.81 | – | 0.615", "2.01 | 5.76 | – | 1.418", "2.34 | 6.71 | – | 2.621"]}, "host_crystal": {"primitive_cell_Å": ["5.0785 5.0785 5.0785", "5.0785 -5.0785 -5.0785", "-5.0785 5.0785 -5.0785"], "supercell_matrix": [[-1, 1, 0], [-1, -1, -2], [-1, -2, -1]], "nearest_image_Å": 14.4, "means_over_directions_in_r²SCAN": {"optical_permittivity": 4.31, "static_permittivity": 10.5, "mean_longitudinal_optical_phonon_meV": 70}, "masses_of_one_band_and_valley_in_HSE06": {"electron": {"density_of_states": 0.22, "harmonic_mean": 0.22}, "hole": {"density_of_states": 5.0, "harmonic_mean": 4.4}}}, "notes_on_the_results": {"notes_with_values_in_HSE06_unless_they_name_another_method": ["The search for starts, in HSE06 or r²SCAN, met a state well under its own lowest Al_In–Si_In(+2), at this charge or another, in which the host had rearranged further or another defect had formed. That state wasn't taken as a start.", "This Al_In–Si_In(+1) lies 0.08 eV above the lowest that was found at that charge, which lies on site 1 of In's 2 kinds (6 O at a mean 2.18 Å in the crystal) and site 2 of In's 2 kinds (6 O at a mean 2.19 Å in the crystal). The level between the two charges' lowest states, which needs a change of site, is at 0.76 eV from the valence band's edge.", "In HSE06 the carrier changes its orbital on the defect between the minima. The curves keep to one orbital, so barriers beyond that change are less sure."]}, "run_times": ["HSE06 relaxation and search for lower electronic states in our DFT code, 4 runs (160 atoms): 25 to 58 s each on one H100.", "HSE06 in our DFT code: both charges' relaxations, the points of both curves, and the searches for lower electronic states (160 atoms): 185 s on one H100.", "HSE06 relaxation of the perfect supercell, and band edges in the primitive cell, in our DFT code (160 atoms): 18 s on one H200.", "HSE06 electron–phonon couplings with the band edges in our DFT code (160 atoms): 236 s on one H100.", "DD-r²SCAN in our DFT code: both charges' relaxations, the points of both curves, and the searches for lower electronic states (160 atoms): 275 s on one H100.", "DD-r²SCAN relaxation of the perfect supercell, and band edges in the primitive cell, in our DFT code (160 atoms): 17 s on one H100.", "HISS in our DFT code: both charges' relaxations, the points of both curves, and the searches for lower electronic states (160 atoms): 330 s on one H100.", "HISS relaxation of the perfect supercell, and band edges in the primitive cell, in our DFT code (160 atoms): 38 s on one H200.", "r²SCAN in our DFT code: both charges' relaxations, the points of both curves, and the searches for lower electronic states (160 atoms): 1,108 s on 32 vCPUs (AMD EPYC 9755).", "r²SCAN relaxation of the perfect supercell, and band edges in the primitive cell, in our DFT code (160 atoms): 28 s on 32 vCPUs (AMD EPYC)."]}